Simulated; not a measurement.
{"formula": "GeBi2Po4", "space_group": "R-3m", "property": "orbital make-up of the electronic states", "method": {"name": "r²SCAN+rVV10, with Löwdin's projections of the states", "program": "our DFT code", "known_error": "In our tests on 61 crystals, our DFT code and VASP agreed within 0.05 eV on a centre and 1 point on a share nine times in ten, but another choice of orbitals often changes a share by 10 to 60% of itself, and typically moves a centre by 0.1 eV, or by 0.3 for an early metal's d and 0.7 for a metal's p."}, "notes": ["Our DFT code projects the states on free atoms' orbitals, made orthogonal by Löwdin's method, and our own script averages over energy, so counts and shares are approximate.", "A shell's centre is the mean energy of the middle 80% of its filled states, over all its element's atoms, and its marks are the means around their 10% and 90% points. Its count includes its share of the bonds, so a formally empty shell has one too.", "Energies are from the valence-band top, and states are counted down to −17 eV. A shell may have gaps between its marks, so its centre is a mean and needn't be a level. Weight in a distant band can pull a mark far out, and the centre too.", "The shares of the highest filled and the lowest empty state are means over any states that are degenerate with them. Those within 0.3 eV can differ, since a flatter band nearby can outweigh that state.", "The rest of the states lies in shells that aren't named, such as most elements' outer s, or in no orbital, as between the atoms.", "These states are calculated without spin–orbit coupling, which would split Bi 6p and Po 6p, and could mix or swap the make-up of the band edges.", "The remaining notes are on the crystal's structure and ground state.", "Nearly all the compounds of Po from which the hull is built are copies of like elements' compounds, so a missing competing phase is likelier than usual.", "Without spin–orbit coupling, the gap in r²SCAN+rVV10 of a compound of Pb, Bi or Po can be far wider than the real one, as it is in PbTe and Bi₂Te₃.", "With spin–orbit coupling a gap in r²SCAN+rVV10 is usually too narrow, so it needn't be nearer the real one than the gap without."], "values": {"filled_shells": {"Ge 4s": {"electrons_per_atom": 1.9, "centre_eV": -7.46, "lower_mark_eV": -9.8, "upper_mark_eV": -1.3}, "Ge 4p": {"electrons_per_atom": 2.2, "centre_eV": -3.2, "lower_mark_eV": null, "upper_mark_eV": -1.4}, "Bi 6s": {"electrons_per_atom": 2.0, "centre_eV": -10.97, "lower_mark_eV": -13.3, "upper_mark_eV": -5.9}, "Bi 6p": {"electrons_per_atom": 2.8, "centre_eV": -3.28, "lower_mark_eV": -8.0, "upper_mark_eV": -1.5}, "Po 6p": {"electrons_per_atom": 4.2, "centre_eV": -2.49, "lower_mark_eV": -5.6, "upper_mark_eV": -0.7}}, "shares_within_0.3_eV_of_the_valence_band_top_percent": {"Po 6p": 77, "Ge 4s": 8, "Bi 6p": 5, "Bi 6s": 4, "Ge 4p": 2, "the rest": 3}, "shares_within_0.3_eV_of_the_conduction_band_bottom_percent": {"Bi 6p": 39, "Ge 4p": 27, "Po 6p": 19, "Bi 6s": 1, "Ge 4s": 1, "the rest": 13}, "shares_of_the_highest_filled_state_percent": {"Po 6p": 74, "Bi 6s": 11, "Ge 4s": 6, "Bi 6p": 5, "the rest": 4}, "shares_of_the_lowest_empty_state_percent": {"Ge 4p": 43, "Bi 6p": 32, "Po 6p": 5, "the rest": 19}}, "structure": {"cell": {"a": 4.44, "c": 42.002}, "sites": [["Ge", "3a", 0, 0, 0], ["Bi", "6c", 0, 0, 0.4241], ["Po", "6c", 0, 0, 0.1341], ["Po", "6c", 0, 0, 0.2931]], "relaxed_in": "r²SCAN+rVV10", "starting_structure": "a guess, made by putting other elements into another crystal's structure, with its cell estimated from like compounds, by learned potentials and a fit to DFT's volumes"}, "ground_state": {"method": "r²SCAN+rVV10", "program": "our DFT code", "energy_above_hull_meV_per_atom": 32, "magnetic_order": "none"}, "notes_on_the_results": {"notes": ["Part of Ge 4p lies far down, among the s bands, which pull its lower mark down to −9.7 eV, so that isn't given as a value.", "The remaining notes are on the crystal's structure and ground state.", "Spin–orbit coupling takes the ground state's density of states at the Fermi level from 0.00 to 0.14 per eV per atom."]}, "run_times": {"this_property": ["Our DFT code, r²SCAN+rVV10 single point with density of states (7 atoms, 8×8×8 k-mesh, 15×15×15 k-mesh for the density of states): 79 s on 16 vCPUs (Intel Xeon)."]}}